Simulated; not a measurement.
{"formula": "Li3CrPu2S6", "space_group": "C2/m", "property": "relaxed structure and formation energy", "method": {"name": "r²SCAN", "program": "dft", "known_error": "On compounds of Pa to Cm in our tests, with or without rVV10, it missed over 50 measured formation enthalpies by 0.07 to 0.08 eV per atom and 147 volumes by 2.2% on average."}, "notes": ["A learned potential took the relaxation's first steps, and DFT finished it. No distortion of lower symmetry was looked for, except any that an order of spins or orbitals brings, so the crystal may be unstable against one.", "The hull is built from a list of measured and predicted phases of these elements, in the same method. Most of those were relaxed by a learned potential and then loosely by DFT, which in a few left the potential's cell as it was.", "In our tests the cohesive energies of 22 transition metals missed by 0.4 eV per atom on average, and a compound carries its elements' errors in proportion.", "In our tests the cohesive energies of Th to Cm missed by up to 1 eV per atom.", "The density takes Pu's mass number as 244.", "A label such as Li1 counts that element's sites, in the structure's order.", "Our list of phases has no other structure of this formula, so none was compared.", "A partly filled 5f shell has several states in r²SCAN, and a calculation can end in one that is up to 0.1 eV per atom above the lowest, with another gap and another ranking of the magnetic orders.", "The moments on plutonium are the spins alone, without the orbital moment, which opposes the spin and is usually as large or larger. The real moments on plutonium, and their order, may be quite different, or they may vanish. With five 5f electrons plutonium's real moment is about 1 μB at most, and with six it is zero, so a larger spin here doesn't mean a larger real moment.", "Plutonium has no stable isotope, so this crystal is radioactive.", "r²SCAN can choose the wrong magnetic order, or give one to a crystal that really has none."], "caution": "Some of these results are doubtful; see the notes after them.", "values": {"formation_energy_eV_per_atom": -1.66, "energy_above_hull_meV_per_atom": 54, "cohesive_energy_eV_per_atom": 4.36, "band_gap_eV": 0.51, "gap_is_direct": true, "least_direct_gap_eV": 0.51, "density_g_per_cm3": 5.26, "volume_Å3_per_atom": 19.81, "magnetic_order": "antiferromagnetic", "kind_of_order_is_decided_in_this_method": false, "net_moment_μB_per_formula_unit": 0.0, "dimensions_of_bonding": 3, "is_polar": false, "nearest_neighbours_Å": {"Cr–S": 2.48, "Li–S": 2.52, "Pu–S": 2.77}, "neighbours": {"Li1": "6 S (4 at 2.66 and 2 at 2.90 Å) [LiS₆ octahedron, angles 82 to 98°]", "Li2": "6 S (2 at 2.52, 2 at 2.60 and 2 at 3.13 Å) [LiS₆ octahedron, uneven bonds, angles 80 to 97°]", "Cr": "6 S (2 at 2.48 and 4 at 2.51 Å) [CrS₆ octahedron]", "Pu": "6 S (4 at 2.77 and 2 at 2.80 Å) [PuS₆ octahedron, angles 79 to 95°]", "S1": "1 Cr at 2.48 Å, 3 Li (2 at 2.52 and 1 at 2.90 Å) and 2 Pu at 2.77 Å", "S2": "1 Cr at 2.51 Å, 3 Li (1 at 2.60, 1 at 2.66 and 1 at 3.13 Å) and 2 Pu at 2.77 and 2.80 Å"}, "shortest_distances_of_other_pairs_Å": {"Li–Li": 3.33, "Li–Cr": 3.63, "Li–Pu": 3.78, "Cr–Pu": 3.83, "Pu–Pu": 3.84}, "lowest_mixture_of_other_formulas": [{"formula": "Pu2S3", "space_group": "Pnma", "share_of_atoms": 0.417, "formation_energy_eV_per_atom": -2.167, "structure_is_by_analogy": true}, {"formula": "LiCrS2", "space_group": "P-3m1", "share_of_atoms": 0.333, "formation_energy_eV_per_atom": -1.299, "structure_is_from": "the Materials Project"}, {"formula": "Li2S", "space_group": "Fm-3m", "share_of_atoms": 0.25, "formation_energy_eV_per_atom": -1.511, "structure_is_from": "the Materials Project"}], "energy_above_that_mixture_meV_per_atom": 54}, "structure": {"cell": {"a": 6.721, "b": 11.607, "c": 6.462, "beta": 109.39}, "sites": [["Li", "2a", 0, 0, 0], ["Li", "4g", 0, 0.3568, 0], ["Cr", "2d", 0, 0.5, 0.5], ["Pu", "4h", 0, 0.1697, 0.5], ["S", "4i", 0.2722, 0, 0.7324], ["S", "8j", 0.229, 0.3501, 0.7457]], "relaxed_in": "r²SCAN", "before_relaxation": {"source": "a calculated one from the Alexandria database", "left_out_as_compressed": true, "compared_with": "the relaxed cell, which is over 3% larger"}}, "notes_on_the_results": {"notes": ["Through its 6 S, each Li shares edges with 6 Li, 2 Cr and 4 Pu, and corners with 2 Cr and 4 Pu. Through its 6 S, Cr shares edges with 6 Li and 6 Pu, and corners with 6 Li. Through its 6 S, Pu shares edges with 6 Li, 3 Cr and 3 Pu, and corners with 6 Li.", "The formation energy is relative to bcc Li, antiferromagnetic bcc Cr, distorted δ-Pu (not its usual form, antiferromagnetic in r²SCAN, unlike the real metal) and orthorhombic S₈.", "The magnetic order is undecided, since the states that were compared may fill their orbitals differently.", "In rougher runs, whose k-points may differ, another magnetic order lies only 0.8 meV per Cr or Pu atom above the one that is given, and has a gap in r²SCAN that is about 0.3 eV wider.", "An earlier run with moments ended about 23 meV per atom below the ground state that is given, in a state of the electrons that the final runs didn't find again. So the crystal's energy is probably too high by about that, and the differences between its magnetic orders are in doubt.", "Its gap is called direct or indirect in the zone of the magnetic cell, which is twice as large as the crystal's primitive cell and folds its bands. r²SCAN puts the filled 5f levels of plutonium too high and the empty ones too low, so the real gap may be much wider than r²SCAN's.", "Its bands and formation energy have no values with spin–orbit coupling, since the further runs for that didn't find the crystal's magnetic state again. In r²SCAN their gaps are 0.45 eV with it and 0.64 eV without it, on their own k-mesh."]}, "run_times": {"relaxation_and_ground_state": ["The learned potential PET-OMat, first guess at the structure, which DFT may not use (12 atoms): 14 s on 4 vCPUs (Intel Xeon).", "r²SCAN single point, 5 runs (12 atoms, spin-polarised): from 30 s (60 k-points, light settings) to 85 s (36 k-points) on 4 vCPUs, summing to 4.9 min.", "r²SCAN single point, 18 runs (spin-polarised): from 27 s to 3.3 min (both of those: 24 atoms, 32 k-points, light settings) on 16 vCPUs (Intel Xeon), summing to 25 min.", "r²SCAN relaxation, 4 runs (spin-polarised): from 69 s (12 atoms, 100 k-points, 5 steps) to 3.7 min (24 atoms, 45 k-points, 4 steps) on 16 vCPUs (Intel Xeon), summing to 12 min.", "r²SCAN relaxation, with its SCF unconverged (24 atoms, 45 k-points, spin-polarised): 64 s on 16 vCPUs (Intel Xeon).", "r²SCAN single point with band energies, 3 runs (24 atoms, spin-polarised): from 1.9 min (96 k-points, bands at 5 k-points) to 2.1 min (32 k-points, bands at 9 k-points) on 16 vCPUs (Intel Xeon), summing to 5.9 min.", "r²SCAN+SOC single point with band energies, with its SCF unconverged, 2 runs (24 atoms, 32 k-points): 20 min (bands at 9 k-points) and 28 min (with a search for the band edges over many further k-points) on 16 vCPUs (Intel Xeon).", "r²SCAN+SOC single point with band energies, 2 runs (24 atoms, 32 k-points): 13 min (bands at 9 k-points) and 34 min (with a search for the band edges over many further k-points) on 16 vCPUs (Intel Xeon).", "Together these used 37 vCPU-hours."]}}